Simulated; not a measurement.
{"material": "amorphous LaTaO₄ on Si", "family": "amorphous insulators on silicon, germanium and other cubic channels", "design": {"channel": "Si", "host": "La", "guest": "Ta", "share": 0.5, "nitrogen": 0}, "what": "band alignment of amorphous LaTaO₄ and Si(001), as the mean of 10 stacks", "method": "A stack is periodic, with two abrupt interfaces on Si(001), and has no native oxide, interlayer, hydrogen or fixed charge. The insulator has just enough extra anions to take the electrons of the faces' cut bonds. The insulator was melted and quenched between the faces by the learned potential PET-MAD, with every mass set to 25 u, under restraints that keep the channel whole, its back bonds free of anions, the anions apart and the film unpolarised. Then r²SCAN relaxed it for up to about eight steps at one k-point, with the channel's inner planes held, and lined up the two sides by the potentials at their atoms. The insulator's edges are medians over 6 cells of the glass alone, which PET-MAD quenched and r²SCAN relaxed. They are from PBE0 with 1/ε∞ of exact exchange, in one snapshot of PET-MAD's zero-point and 300 K vibrations. The channel's edges are HSE06's at r²SCAN's lattice, with the valence edge raised as spin–orbit coupling raises r²SCAN's. The code is our DFT code, but for the channel's lattice and spin–orbit shift and the glass's ε∞, which are VASP's. The optical permittivity is from r²SCAN in VASP.", "check_against_measurements": {"summary": "This method failed its check, against internal photoemission from one group on 12 channels and photoemission from seven groups on silicon. Between channels, a change in the insulator's conduction edge over the channel's valence edge was 0.68 eV off (root mean square), where 0.5 was allowed and predicting no change gives 0.70. A change of insulator was 0.69 eV off for electrons, against 0.64, and 0.87 for holes, against 0.92. Without silica, both were about twice as far off as predicting no change. Against internal photoemission, the conduction edges of insulators other than silica lay 0.5 eV too low on silicon, on average, and 0.5 eV too high on germanium. Barriers for holes were 0.7 eV too high on average, and Al₂O₃'s and HfO₂'s on silicon 0.9 to 2.3 eV too high. Nine of the alloy channels weren't compared, SiGe among them. The channel's gap, which the barrier for electrons subtracts, is unchecked, as are the density, the permittivity and the bonds.", "properties": {}}, "caveats": ["The potential feels no long-range field, and it sets where the ions near the interface end up, and so the interface's dipole. Melting eight pairs again in r²SCAN moved their mean barriers by up to 0.7 eV, and the standard errors leave that out.", "A stack has a gap if r²SCAN gives it over 0.3 eV at its one k-point. The others are averaged in, and the mean is unsound if they are the majority.", "By our own rule, a cell is partly crystallised if its cations' strongest Bragg peak is over half a perfect crystal's. Glassy ones have 0.15 to 0.4 of it, and some lie between.", "The hybrid's gaps of these glasses can miss those of real films by about 2 eV either way. Silica's is 9.9 eV against a measured 8.9 (Afanas'ev and Stesmans, 2000)."], "against_photoemission": "This very pair wasn't compared. In the check's AlLaO₃ on Si, the insulator's conduction edge over the channel's valence edge is within 0.1 eV of one group's measured value, and the barrier for holes is 0.36 eV above what follows from that group's gap of the insulator. In the check's LaLuO₃ on Si, the insulator's conduction edge over the channel's valence edge is 0.12 eV below one group's measured value, and the barrier for holes is 0.21 eV above what follows from that group's gap of the insulator. In the check's LaScO₃ on Si, the insulator's conduction edge over the channel's valence edge is 0.18 eV below one group's measured value, and the barrier for holes is within 0.1 eV of what follows from that group's gap of the insulator. In the check's Ta₂O₅ on Si, the barrier for holes is 0.53 eV above one group's measured value. This design may miss by another amount.", "percent_of_stacks_with_a_gap": 90.0, "channel_gap_ev": 1.117, "values": {"electron_barrier_ev": 1.59, "hole_barrier_ev": 3.091, "insulator_gap_ev": 5.798, "density_g_cm3": 6.99, "optical_permittivity": 4.053}, "standard_errors_of_sampling": {"electron_barrier_ev": 0.105, "hole_barrier_ev": 0.086, "insulator_gap_ev": 0.065, "density_g_cm3": 0.058, "optical_permittivity": 0.033}, "standard_deviation_between_stacks_ev": 0.263, "with_the_glass_edges_from": {"r2scan": {"electron_barrier_ev": 0.808, "hole_barrier_ev": 2.188}, "hse06": {"electron_barrier_ev": 1.205, "hole_barrier_ev": 2.851}, "dielectric_dependent_pbe0_at_rest": {"electron_barrier_ev": 1.587, "hole_barrier_ev": 3.246}}, "partly_crystallised_but_counted_with_the_rest": {"stacks": "0 of 10", "cells_of_the_glass": "0 of 6"}, "definitions": "The barrier for holes is the channel's valence edge less the insulator's, and that for electrons is the insulator's conduction edge less the channel's. By our own rule, the glass's valence edge passes over one filled level for every 20 anions, which in oxides usually puts it 0.2 to 0.7 eV under the highest, and with nitrogen can put it further. Its conduction edge passes over up to as many empty levels that are spread over fewer than ten atoms.", "run_times": ["r²SCAN and HSE06 on the channel's crystal in our DFT code (8 atoms): 26 s on 16 vCPUs (Intel Xeon).", "melt, quench and vibrations of the glass with PET-MAD, 6 runs (96 atoms): 707 to 2,110 s each on 4 vCPUs (AMD EPYC, Intel Xeon).", "r²SCAN relaxation of the glass in our DFT code, 6 runs (96 atoms): 249 to 568 s each on 16 vCPUs (AMD EPYC).", "levels of the glass in our DFT code, once with HSE06 and twice with dielectric-dependent PBE0, 6 runs (96 atoms): 239 to 573 s each on 16 vCPUs (AMD EPYC, Intel Xeon).", "melt and quench of the insulator on the channel with PET-MAD, 10 runs (206 atoms): 487 to 2,419 s each on 16 vCPUs (AMD EPYC, Intel Xeon).", "r²SCAN relaxation of the stack in our DFT code, 10 runs (206 atoms): 146 to 783 s each on 16 vCPUs (AMD EPYC, Intel Xeon)."]}